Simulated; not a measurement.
{"material": "amorphous Al₅₉Si₂₇Ti₁₄ oxide", "family": "amorphous high-κ oxides", "design": {"base": "Al", "second": "Si", "second_percent": 27, "third": "Ti", "third_percent": 14, "fourth": null, "fourth_percent": 0, "nitrogen": 0}, "nominal_atomic_percent": {"Al": 21.81, "O": 63.03, "Si": 9.98, "Ti": 5.18}, "method": "One cell of this glass, which learned potentials quenched from the melt and DFT then relaxed. One cell's values scatter about the glass's. Springs kept the hot anions from pairing. So fast a quench leaves more disorder than a real glass has, and the composition may really crystallise or unmix. VASP then calculated the cells in r²SCAN+rVV10 at one k-point, without spin. A cell counts as relaxed if no force is over 0.15 eV/Å. A learned potential proposes how the ions follow a strain or a field, and directions in which it slides are pinned. That can leave one cell's modulus a fifth too high. The moduli are Voigt's averages, an upper bound. Neighbours are counted within 1.32 times the cation's usual distance to its three nearest anions, and their means are over the cations. The mean bond length averages each kind of bond's median. The formation energy is from the elements' crystals and molecules, whose runs had their own cutoff and k-meshes, with no correction. The electrons' responses are plain r²SCAN's. The spectrum is of independent electrons on a finer mesh, with the empty bands raised by HSE06's shift. Tauc's line is fitted where α is 30,000 to 200,000 per cm, and no gap is given where it ends well below the cells' lowest transitions. The index is at 633 nm, from ε∞ in a finite field, with that spectrum's dispersion.", "check_against_measurements": {"summary": "Against measurements on dense films and bulk glasses of oxides and oxynitrides, this method's mean error, and its root-mean-square error in a change, were: density 1% low and 5% (45 cases); Young's modulus 18% low and 21% (29 cases); index 1% high and 3% (34 cases); dielectric constant κ 3% low and 37% (76 cases); Tauc gap 13% low and 23% (31 cases, and 1 with no value). Over amorphous materials of all sorts, they were 1% high and 2% for 50 bond lengths, and 1% high and 13% for 53 coordination numbers. No formation energy or thermal conductivity was compared.", "properties": {"density": {"bar": "met", "least_change_taken_as_resolved": "12%"}, "Young's modulus": {"bar": "missed, with an error in a change of 21% (23% among films), against a bar of 11% and 64% for predicting no change", "least_change_taken_as_resolved": "26%"}, "refractive index": {"bar": "missed, with an error in a change of 4.1% among films, against a bar of 3.5% and 19% for predicting no change", "least_change_taken_as_resolved": "7%"}, "dielectric constant κ": {"bar": "missed, with an error in a change of 37% (45% among films), against a bar of 15% and 90% for predicting no change", "least_change_taken_as_resolved": "57%"}, "Tauc gap": {"bar": "missed, with an error in a change of 23%, against a bar of 9% and 39% for predicting no change", "least_change_taken_as_resolved": "26%"}, "mean bond length": {"bar": "missed, with an error in a change of 2.7% among films, against a bar of 2% and 22% for predicting no change", "least_change_taken_as_resolved": "4%"}, "mean coordination number": {"bar": "missed, with an error in a change of 13% (15% among films), against a bar of 10% and 69% for predicting no change", "least_change_taken_as_resolved": "17%"}}}, "atoms_in_the_cell": {"Al": 22, "O": 63, "Si": 10, "Ti": 5}, "density_g_per_cm3": 2.922, "youngs_modulus_gpa": 122.558, "mean_coordination": 4.432, "mean_bond_length_angstrom": 1.781, "formation_energy_ev_per_atom": -3.114, "static_dielectric_constant": 7.275, "refractive_index": 1.692, "tauc_gap_ev": 4.551, "bulk_modulus_gpa": 85.758, "shear_modulus_gpa": 48.564, "electronic_dielectric_constant": 2.803, "hse06_gap_between_levels_at_gamma_ev": 3.901, "failures": [], "structure_from_the_learned_potential": {"cubic_cell_side_angstrom": 10.658, "positions_angstrom": {"Al": [[4.473, 10.197, 5.862], [3.307, 9.732, 3.334], [9.584, 1.466, 6.225], [6.275, 5.078, 5.017], [6.963, 0.669, 6.2], [7.443, 2.282, 8.844], [1.271, 6.399, 6.446], [9.626, 3.099, 2.02], [6.788, 1.559, 1.24], [0.435, 6.924, 9.67], [8.347, 5.063, 10.465], [9.894, 9.68, 0.02], [4.258, 7.265, 5.011], [0.484, 0.121, 2.794], [6.969, 8.086, 6.529], [10.319, 5.584, 2.629], [1.382, 8.405, 1.68], [8.633, 0.54, 3.387], [8.221, 8.05, 9.219], [1.647, 2.328, 7.552], [9.822, 4.368, 8.074], [4.308, 5.511, 7.15]], "O": [[9.77, 9.897, 7.093], [0.265, 1.313, 7.535], [7.547, 8.126, 2.497], [4.214, 0.416, 2.644], [3.928, 9.733, 7.438], [1.45, 5.33, 5.015], [0.891, 3.684, 8.406], [3.565, 3.407, 3.729], [2.257, 2.487, 5.929], [9.861, 0.303, 9.559], [6.766, 4.58, 0.582], [9.37, 6.232, 4.072], [7.4, 6.66, 10.0], [10.073, 3.918, 3.57], [9.891, 5.625, 9.489], [8.504, 8.395, 5.281], [0.227, 3.064, 0.758], [6.478, 8.263, 8.434], [8.16, 9.207, 0.185], [5.664, 9.397, 0.93], [8.552, 7.653, 7.476], [3.296, 8.676, 1.704], [3.052, 1.433, 8.247], [0.469, 9.917, 1.171], [1.58, 6.26, 8.32], [2.145, 4.804, 10.398], [4.996, 4.287, 6.038], [4.331, 8.913, 4.557], [1.451, 4.916, 2.192], [1.809, 1.483, 3.222], [2.809, 2.745, 1.02], [8.2, 1.039, 4.988], [9.753, 3.208, 6.495], [1.476, 7.476, 0.218], [4.672, 7.478, 10.301], [3.79, 6.266, 3.681], [7.107, 1.4, 10.27], [5.778, 2.705, 8.186], [6.317, 9.695, 6.118], [3.277, 4.244, 7.928], [5.4, 5.844, 8.403], [2.96, 0.17, 5.061], [5.474, 2.64, 1.832], [9.847, 1.367, 2.472], [8.408, 3.761, 9.055], [5.916, 6.815, 5.651], [5.27, 1.275, 6.016], [3.635, 9.989, 10.036], [7.818, 2.785, 2.135], [7.311, 0.124, 2.218], [0.463, 7.921, 6.155], [7.804, 4.652, 5.627], [1.594, 9.403, 3.256], [6.273, 4.774, 3.317], [1.503, 9.929, 8.532], [10.278, 5.555, 6.77], [0.246, 0.917, 5.048], [10.601, 7.386, 2.355], [9.633, 9.747, 3.379], [8.011, 1.335, 7.431], [3.251, 6.687, 6.369], [9.252, 4.93, 1.381], [9.982, 8.313, 9.501]], "Si": [[6.561, 3.931, 2.009], [5.884, 7.005, 9.344], [7.145, 9.293, 1.465], [0.041, 10.564, 8.279], [1.813, 1.31, 4.867], [4.229, 8.861, 0.39], [3.068, 10.418, 8.577], [1.603, 3.812, 0.916], [2.034, 4.777, 8.829], [9.644, 8.389, 6.467]], "Ti": [[3.659, 2.095, 2.466], [9.532, 4.639, 5.256], [4.541, 2.651, 7.048], [2.611, 4.947, 3.724], [9.114, 7.969, 3.456]]}}, "structure_relaxed_by_dft": {"cubic_cell_side_angstrom": 10.643, "positions_angstrom": {"Al": [[4.468, 10.184, 5.858], [3.301, 9.731, 3.337], [9.565, 1.462, 6.22], [6.278, 5.07, 5.019], [6.948, 0.671, 6.193], [7.43, 2.272, 8.84], [1.278, 6.4, 6.423], [9.612, 3.09, 2.013], [6.76, 1.549, 1.244], [0.44, 6.923, 9.654], [8.338, 5.057, 10.447], [9.889, 9.674, 0.023], [4.252, 7.255, 4.992], [0.485, 0.116, 2.796], [6.955, 8.076, 6.529], [10.306, 5.574, 2.632], [1.384, 8.388, 1.69], [8.617, 0.542, 3.382], [8.217, 8.041, 9.211], [1.647, 2.333, 7.541], [9.808, 4.361, 8.068], [4.309, 5.497, 7.133]], "O": [[9.747, 9.889, 7.081], [0.27, 1.313, 7.519], [7.521, 8.106, 2.509], [4.228, 0.412, 2.637], [3.913, 9.701, 7.425], [1.435, 5.33, 4.987], [0.887, 3.684, 8.397], [3.568, 3.4, 3.732], [2.247, 2.494, 5.916], [9.842, 0.318, 9.554], [6.753, 4.578, 0.57], [9.361, 6.226, 4.078], [7.396, 6.649, 9.988], [10.065, 3.91, 3.564], [9.878, 5.628, 9.476], [8.477, 8.389, 5.272], [0.223, 3.062, 0.744], [6.475, 8.26, 8.429], [8.165, 9.178, 0.196], [5.66, 9.378, 0.916], [8.543, 7.637, 7.467], [3.289, 8.668, 1.713], [3.054, 1.43, 8.229], [0.484, 9.904, 1.169], [1.58, 6.266, 8.305], [2.155, 4.797, 10.38], [4.994, 4.274, 6.024], [4.325, 8.905, 4.551], [1.443, 4.909, 2.185], [1.81, 1.47, 3.21], [2.806, 2.738, 1.015], [8.183, 1.041, 4.981], [9.743, 3.204, 6.492], [1.475, 7.456, 0.229], [4.653, 7.458, 10.287], [3.786, 6.26, 3.659], [7.076, 1.382, 10.257], [5.778, 2.714, 8.184], [6.304, 9.684, 6.12], [3.267, 4.235, 7.905], [5.399, 5.837, 8.382], [2.963, 0.18, 5.049], [5.462, 2.642, 1.836], [9.836, 1.361, 2.467], [8.404, 3.746, 9.051], [5.902, 6.8, 5.649], [5.257, 1.278, 6.006], [3.626, 9.984, 10.032], [7.806, 2.778, 2.122], [7.304, 0.119, 2.215], [0.465, 7.92, 6.124], [7.802, 4.652, 5.651], [1.588, 9.383, 3.269], [6.283, 4.773, 3.318], [1.495, 9.916, 8.526], [10.275, 5.55, 6.762], [0.236, 0.915, 5.033], [10.589, 7.374, 2.363], [9.614, 9.731, 3.37], [8.0, 1.335, 7.424], [3.243, 6.664, 6.345], [9.236, 4.924, 1.381], [9.981, 8.316, 9.476]], "Si": [[6.552, 3.932, 2.002], [5.877, 6.996, 9.334], [7.134, 9.272, 1.467], [0.034, 10.556, 8.27], [1.806, 1.31, 4.862], [4.216, 8.845, 0.393], [3.063, 10.401, 8.565], [1.602, 3.808, 0.911], [2.03, 4.779, 8.813], [9.628, 8.378, 6.453]], "Ti": [[3.654, 2.091, 2.466], [9.529, 4.626, 5.255], [4.537, 2.649, 7.044], [2.613, 4.939, 3.708], [9.099, 7.956, 3.457]]}}, "run_times": ["melt and quench on the learned potential PET-MAD-S 1.6 (with VASP's single points, to correct its pressure), 6 runs (100 to 103 atoms): 5,352 to 9,787 s each on 4 vCPUs (AMD EPYC, Intel Xeon).", "r²SCAN+rVV10 relaxation in VASP, 6 runs (100 to 103 atoms): 242 to 1,423 s each on 16 vCPUs (AMD EPYC).", "r²SCAN response to a field in VASP, 4 runs (100 to 103 atoms): 609 to 1,912 s each on 16 vCPUs (AMD EPYC, Intel Xeon).", "r²SCAN+rVV10 force constants in VASP, 4 runs (100 to 103 atoms): 628 to 725 s each on 16 vCPUs (AMD EPYC, Intel Xeon).", "r²SCAN+rVV10 elastic constants in VASP, 6 runs (100 to 103 atoms): 749 to 1,285 s each on 16 vCPUs (AMD EPYC).", "HSE06 levels in VASP, 4 runs (100 to 103 atoms): 128 to 176 s each on 16 vCPUs (AMD EPYC).", "r²SCAN optical spectrum in VASP, 4 runs (100 to 103 atoms): 438 to 747 s each on 16 vCPUs (AMD EPYC, Intel Xeon)."]}